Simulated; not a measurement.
{"formula": "Sc2AlSi", "space_group": "Amm2", "property": "electric field gradients and quadrupole couplings", "method": {"name": "r²SCAN", "program": "dft", "known_error": "In our tests on 74 crystals, 83 quadrupole couplings of various elements lay typically 10% from the measured ones, and within 25% four times in five, though small ones can be far off."}, "notes": ["The gradients are for atoms at rest. Vzz is the tensor's principal value of largest size. A coupling is the size of eQVzz/h, for the isotope's tabulated quadrupole moment Q (Stone, IAEA, INDC(NDS)-0833, 2021). A site's number counts its element's sites in the structure's order."], "caution": "Some of these results are doubtful; see the notes after them.", "structure": {"cell": {"a": 3.813, "b": 4.044, "c": 10.168}, "sites": [["Sc", "2a", 0, 0, 0], ["Sc", "2b", 0.5, 0, 0.2789], ["Al", "2a", 0, 0, 0.7159], ["Si", "2b", 0.5, 0, 0.5583]], "relaxed_in": "r²SCAN", "starting_structure": "a calculated one from the Alexandria database"}, "values": {"sites": {"Sc1": {"Vzz_1e21_V_per_m2": -1.32, "asymmetry": 0.12, "isotope": "45Sc", "quadrupole_coupling_size_MHz": 7.04, "highest_NQR_line_MHz": 1.51}, "Sc2": {"Vzz_1e21_V_per_m2": -0.74, "asymmetry": 0.82, "isotope": "45Sc", "quadrupole_coupling_size_MHz": 3.95, "highest_NQR_line_MHz": 0.786}, "Al": {"Vzz_1e21_V_per_m2": 1.1, "asymmetry": 0.17, "Vzz_axis": "along a", "isotope": "27Al", "quadrupole_coupling_size_MHz": 3.89, "highest_NQR_line_MHz": 1.16}, "Si": {"Vzz_1e21_V_per_m2": -0.8, "asymmetry": 0.48}}}, "ground_state": {"method": "r²SCAN", "program": "dft", "energy_above_hull_meV_per_atom": 55, "magnetic_order": "none"}, "notes_on_the_results": {"notes": ["By Löwdin's projections, Al's p orbital along the axis of Vzz holds 0.75 electrons, and the two across it 0.94 each on average. These counts move charge from anions to cations, so they compare only between sites with like neighbours, and to about 0.03 electron. In our tests an imbalance of under 0.2 electron followed the gradient poorly.", "At Sc1, Sc2 and Si, a coarser mesh of k-points may change the gradient by up to a quarter, or by 0.04 × 10²¹ V/m² where it is small.", "Where the asymmetry is near 1, Vzz's sign and axis say little."]}, "run_times": {"this_property": ["r²SCAN single point with electric field gradients, 2 runs (4 atoms): 13 s (4,800 k-points) and 21 s (12,936 k-points) on 16 vCPUs (AMD EPYC).", "r²SCAN single point (4 atoms, 2,646 k-points): 23 s on 4 vCPUs (AMD EPYC).", "Together these used 11 vCPU-minutes."]}}